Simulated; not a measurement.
{"property": "XPS core-level shifts at a defect", "host": "β-Si₃N₄", "formula": "Si3N4", "space_group": "P6_3/m", "defect": "P on a site of Si next to P on a site of Si", "symbol": "P_Si–P_Si(0)", "charge": 0, "series": ["Core-level shifts of P in β-Si₃N₄", "Core-level shifts of the host's atoms around a guest on a site of Si next to P on a site of Si in β-Si₃N₄"], "method": "Every value is calculated by DFT, and not measured, in the plane-wave PAW program VASP 6.6.1. The cell has 168 sites, on a lattice from r²SCAN in our DFT code, with one mean-value k-point, a cutoff of 410 eV and the PAW files N, P_GW and Si_GW. The start is the lowest state of this charge in an earlier search of many sites, shapes and spins, in r²SCAN and HSE06. Its relaxation is in the meta-GGA r²SCAN, as a closed shell. That state's bonds, charges and core levels are used to choose at most three atoms, within 5.5 Å of the defect. On that structure, r²SCAN, the screened hybrid HSE06 and the GGA PBEsol give each one's binding energy as the difference of two total energies (ΔSCF), without and with a whole core hole. Its electron leaves the cell, the valence electrons relax, and the atoms and the other core electrons are held. The hole has no spin, and there is no spin–orbit coupling. Such an energy holds a constant of the PAW file, so only its shift is given, from a reference in the same supercell. Our own code aligns each cell with the perfect one by its far atoms' core levels, and takes out the potential of a charged defect's images, as Kumagai and Oba's point charges (Phys. Rev. B 89, 195205) in the crystal's calculated static permittivity. Bader charges are from critic2, with the smooth valence density summed in the whole density's basins, so they can differ from all-electron ones. The warm-ups start from neutral atoms' density, which in a charged cell draws a harmless warning from VASP's mixer (BRMIX).", "definitions": "A positive shift is to a higher binding energy. It's that between two peaks of one sample, with one Fermi level, in the limit of few defects. A defect that moves the Fermi level also moves all the peaks together, which isn't counted. A charged defect's own potential is counted, with no screening by free carriers or by a nearby defect of the other sign. The initial-state part is from the Kohn–Sham core level in the ground state, and the screening part is the rest, which is negative where the electrons screen the hole better than at the reference. The final state is the one that an SCF with a closed shell reached, and there are no satellites, widths or intensities. Few atoms lie beside a dilute defect, so a shift doesn't show that its peak could be seen. A small v is a vacancy.", "lab_check": "This method missed its lab check, whose mark was a mean miss of 25%. On 36 shifts of a host's atom with one or two known bonds changed, r²SCAN's mean miss was 0.63 eV, or 56% of the measured shifts' mean size (59% in HSE06 and 52% in PBEsol). Of the 34 that were measured at 0.3 eV or more, it gave 33 the right sign and 1 almost no shift, but it gave the smaller shift of Si–H in silicon the wrong sign. All are lines of O, C, Si, Ge or As, so no metal's line was checked, and none was measured at a lone defect in a bulk crystal. They are of the same bond at a surface, at an interface or in a film, where its strain, screening and charge differ. Our shift was too large in 13 of the 14 where our defect was charged (mostly O–H), and too small in 15 of the 22 where it was neutral. On 6 shifts between two forms of a guest, mostly in heavily doped or implanted samples, r²SCAN's mean miss was 2.55 eV (89%), with every sign right. Most of that miss is from two shifts in SiO₂ between forms of opposite charge, which it made about 2.5 times too large.", "known_error": "In our tests in r²SCAN, a cell about twice as large moved 35 shifts at 16 charged defects by a mean 0.02 eV (1.5% of their mean size) and at most 0.08, and 12 shifts at 6 neutral ones by a mean 0.04 eV (6%) and at most 0.15, at a deep defect in silicon. A cutoff of 600 eV with harder PAW files for the light elements moved 20 shifts by a mean 0.01 eV (0.7%). Like atoms' core levels in the perfect cells differ by up to 0.04 eV, and mostly by under 0.01, so a shift of under 0.1 eV means little. Searching 61 defects again, with three times the random moves, found a lower state at 7 of their 183 stable charges (4%).", "notes": ["In our tests on a few gas molecules, the frozen core of this PAW file for P made P 2p shifts about 8% larger than all-electron ΔSCF's in PySCF."], "lines": [{"line": "P 2p", "atom": "P1", "which": "the defect's own P", "neighbours_in_r²SCAN": "3 N at 1.72 to 1.77 Å", "Bader_charge_in_r²SCAN_e": 1.98, "against": "the line of P_Si(+1) in the same crystal", "shift_eV": {"r²SCAN": -3.01, "HSE06": -3.01, "PBEsol": -2.79}, "agreement_between_methods": "The three methods agree on the sign. They span 0.22 eV, or 7% of their mean size.", "parts_in_r²SCAN_eV": {"initial_state": -2.95, "screening": -0.06}, "alignment_and_images_included_in_r²SCAN_eV": -0.44, "reference_sites_in_r²SCAN": [{"neighbours": "4 N at 1.65 to 1.66 Å", "Bader_charge_e": 3.45}]}, {"line": "P 2p", "atom": "P2", "which": "the defect's own P", "neighbours_in_r²SCAN": "4 N at 1.54 to 1.70 Å", "Bader_charge_in_r²SCAN_e": 3.44, "against": "the line of P_Si(+1) in the same crystal", "shift_eV": {"r²SCAN": -1.48, "HSE06": -1.5, "PBEsol": -1.42}, "agreement_between_methods": "The three methods agree on the sign. They span 0.08 eV, or 5% of their mean size.", "parts_in_r²SCAN_eV": {"initial_state": -1.52, "screening": 0.04}, "alignment_and_images_included_in_r²SCAN_eV": -0.44, "reference_sites_in_r²SCAN": [{"neighbours": "4 N at 1.65 to 1.66 Å", "Bader_charge_e": 3.45}]}, {"line": "N 1s", "atom": "N3", "which": "the N whose bonds the defect changes most, or one of several such, which is on or near a site of its own, 1.5 Å from the nearest part of the defect", "neighbours_in_r²SCAN": "1 P at 1.54 Å and 1 Si at 1.67 Å", "Bader_charge_in_r²SCAN_e": -2.13, "against": "the line of N on the same kind of site in the perfect crystal", "shift_eV": {"r²SCAN": -1.2, "HSE06": -1.23, "PBEsol": -1.14}, "shift_from_the_mean_line_of_all_its_sites_eV": {"r²SCAN": -1.5, "HSE06": -1.54, "PBEsol": -1.43}, "agreement_between_methods": "The three methods agree on the sign. They span 0.09 eV, or 8% of their mean size.", "parts_in_r²SCAN_eV": {"initial_state": -1.14, "screening": -0.06}, "alignment_and_images_included_in_r²SCAN_eV": -0.02, "reference_sites_in_r²SCAN": [{"share": 0.75, "neighbours": "3 Si at 1.73 to 1.74 Å", "Bader_charge_e": -2.31, "shift_from_the_mean_eV": 0.1}, {"is_this_atom's": true, "share": 0.25, "neighbours": "3 Si at 1.73 Å", "Bader_charge_e": -2.31, "shift_from_the_mean_eV": -0.3}]}], "structure_in_r²SCAN": {"shape": "One P lies between the sites, with 3 N at 1.72 to 1.77 Å. One P lies on a 4-fold site of Si, with 4 N at 1.54 to 1.70 Å. A 4-fold site of Si is empty, 1.41 Å from the P and 2.96 Å from the P. Those two atoms are 4.32 Å apart.", "largest_force_eV_per_Å": 0.03, "triplet_above_the_closed_shell_at_this_structure_and_k_point_eV": 3.64, "nearest_and_most_shifted_atoms": {"columns": "atom, x, y and z (Å from the defect's middle), Bader charge (e), and initial-state shift (eV; N 1s, P 2p and Si 2p) from its own site in the perfect crystal, or for one of the defect's own atoms from its reference", "rows": ["P1 1.395 1.290 -0.001 +1.98 -2.95", "P2 -1.600 -1.819 0.001 +3.44 -1.52", "N3 -1.499 -0.281 0.001 -2.13 -1.14", "N4 -0.081 -2.569 0.000 -2.24 +0.59", "N5 -2.361 -2.412 -1.398 -2.24 +0.59", "N6 -2.361 -2.413 1.400 -2.24 +0.59", "N7 -0.014 2.282 -0.003 -2.23 +0.29", "N8 1.182 0.221 1.399 -2.19 +0.19", "N9 1.182 0.221 -1.401 -2.19 +0.19", "N10 3.521 -0.240 0.000 -2.29 +0.02", "Si11 2.683 -0.665 -1.466 +3.08 -0.02", "Si12 2.682 -0.664 1.468 +3.08 -0.02", "Si13 0.227 0.561 2.818 +3.08 +0.08", "Si14 0.228 0.561 -2.821 +3.08 +0.08", "Si15 -0.041 3.247 1.455 +3.08 -0.04", "Si16 -0.041 3.246 -1.460 +3.08 -0.03", "Si17 -2.742 0.835 0.000 +3.09 -0.42", "N18 -4.237 -0.086 -0.002 -2.32 -0.37"]}, "references": {"P_Si(+1)": "One P lies on a 4-fold site of Si, with 4 N at 1.65 to 1.66 Å."}, "primitive_cell_Å": ["0.0000 0.0000 -2.9061", "3.8027 -6.5865 0.0000", "-7.6055 0.0000 0.0000"], "supercell_matrix": [[0, 2, 1], [0, 1, -1], [-4, -1, 0]], "nearest_image_Å": 13.2}, "run_times": ["r²SCAN relaxation in VASP, with core levels and a triplet's single point, 2 runs (168 atoms): 663 to 785 s each on 16 vCPUs (AMD EPYC, Intel Xeon).", "r²SCAN relaxation of the perfect cell in VASP, with core levels and Bader charges (168 atoms): 447 s on 16 vCPUs (AMD EPYC).", "r²SCAN single point in VASP, and its Bader charges in critic2, 3 runs (168 atoms): 211 to 328 s each on 16 vCPUs (AMD EPYC).", "r²SCAN single points without a core hole and with each, in VASP, from a semilocal warm-up, 3 runs (168 atoms): 357 to 750 s each on 16 vCPUs (AMD EPYC, Intel Xeon).", "HSE06 single point without a core hole, in VASP, from a semilocal warm-up, 3 runs (168 atoms): 534 to 715 s each on 16 vCPUs (AMD EPYC, Intel Xeon).", "HSE06 single point with a core hole, in VASP, from a semilocal warm-up, 6 runs (168 atoms): 758 to 1,031 s each on 16 vCPUs (AMD EPYC, Intel Xeon).", "PBEsol single points without a core hole and with each, in VASP, from a semilocal warm-up, 3 runs (168 atoms): 196 to 530 s each on 16 vCPUs (AMD EPYC, Intel Xeon).", "PBEsol single point without a core hole, in VASP, from a semilocal warm-up (168 atoms): 168 s on 16 vCPUs (AMD EPYC)."]}